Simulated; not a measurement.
{"formula": "TiF3", "space_group": "R-3c", "property": "relaxed structure and ground state", "method": {"name": "optB86b-vdW", "program": "VASP 6.6.1", "in_general": "The crystal is relaxed with density functional theory in VASP, a plane-wave PAW code, using optB86b-vdW, a nonlocal van der Waals functional, with spin. DFT starts from a learned potential's guess (PET-MAD or PET-OMat) where that lies near the starting structure, and from the starting structure too where the guess goes far. A few collinear magnetic orders are tried wherever a moment survives, and the relaxation keeps the starting symmetry unless such an order lowers it. All this is at 0 K, for perfectly ordered crystals, without zero-point energy, spin–orbit coupling or a Hubbard U. VASP gives the energies, forces and stresses, and our own optimiser moves the atoms and the cell, with the stress corrected for the finite cutoff.", "caveats": ["The ground state's runs didn't search the filling of the open d or f shell, so a state of lower energy, perhaps with a gap, may have been missed."]}, "structure": {"cell": {"a": 5.437, "c": 13.62}, "sites": [["Ti", "6b", 0, 0, 0], ["F", "18e", 0.4413, 0, 0.25]], "relaxed_in": "optB86b-vdW", "starting_structure": "a measured one from the Crystallography Open Database", "before_relaxation": {"space_group": "R-3c", "cell": {"a": 5.434, "c": 13.642}, "sites": [["Ti", "6b", 0, 0, 0], ["F", "18e", 0.4397, 0, 0.25]]}}, "values": {"volume_Å3_per_atom": 14.53, "density_g_per_cm3": 3.0, "formation_energy_eV_per_atom": -3.442, "band_gap_eV": 0.0, "magnetic_order": "ferromagnetic", "net_spin_moment_μB_per_formula_unit": 1.0, "largest_atomic_spin_moment_μB": 0.72}, "measured": ["Measured at an unlisted temperature: a = 5.434 Å and c = 13.642 Å (Hoppe and Becker, Zeitschrift für anorganische und allgemeine Chemie 568, 126, 1989; COD 1540115). The relaxed volume is 0.1% smaller. In the measured cell, the relaxed fractional coordinates put every atom within 0.01 Å of its measured place."], "notes_on_the_results": {"notes": ["Relaxed TiF₃: space group R-3c, 8 atoms in the primitive cell, 14.53 Å³ per atom, 3.00 g/cm³", "Neighbours: Ti has 6 F at 1.96 Å [TiF₆ octahedron]. F has 2 Ti at 1.96 Å (161° apart). The shortest Ti–Ti distance is 3.87 Å.", "DFT ends in this structure both from the starting structure and from a learned potential's guess.", "Formation energy: −3.442 eV per atom, from ω-Ti (space group P6/mmm; optB86b-vdW puts this form 11 meV per atom lower than hcp Ti) and F₂ molecules.", "Magnetism: ferromagnetic, with a net moment of 1.00 μB per formula unit (μ₀M = 0.201 T). The pairs that F bridges at over 140° are Ti–F–Ti at 3.87 Å (161°). The moments within atomic spheres, whose radii are about 0.4 of each atom's shortest bond and so grow with it, are Ti 0.72 μB.", "This is the lowest state found from 12 collinear starts. On the structure relaxed from parallel spins, rougher runs with fewer k-points give the states these energies in meV per Ti, by the share of Ti–Ti pairs that are opposed: parallel, 0; 1/6 at 3.87 Å and 1/3 at 5.44 Å, +25; 1/3 at 3.87 Å and 2/3 at 5.44 Å, +30; half at 3.87 Å and 2/3 at 5.44 Å, +44; all at 3.87 Å and none at 5.44 Å (0.2 μB on Ti), +103. With each relaxed and with the full k-points, the best other state of short period lies 30 meV per Ti higher. An order that turns over less often, as with two layers up and two down, or unevenly, as with one spin in four, lies closer to parallel spins, at +18.2 meV per Ti with the full k-points, but isn't counted as the best other state. The list leaves out further states, from +46 up.", "The Ti ions lie on a symmetry axis with their d level partly filled. Uniform strains that split it led to no clearly lower state, but no run started from a Jahn–Teller distortion that alternates from ion to ion. So optB86b-vdW could have missed a gap that needs such a distortion, or an order of the orbitals or charges.", "Band gap (optB86b-vdW): none, so it is a metal. The density of states at the Fermi level, averaged over about 0.1 eV, is 0.63 per eV per atom. Its spin polarisation is 100%, in favour of the majority spin. It is a half-metal: the minority spin has a gap of 6.02 eV, with the Fermi level 5.54 eV above the gap's lower edge."]}, "run_times": {"this_calculation": ["VASP, optB86b-vdW single point, 13 runs (8 atoms): from 26 s (50 k-points, spin-polarised, light settings) to 1.7 min (8×8×8 k-mesh, spin-polarised) on 16 vCPUs (AMD EPYC), summing to 12 min.", "VASP, optB86b-vdW single point, 6 runs (spin-polarised): from 45 s (16 atoms, 64 k-points, light settings) to 24 min (32 atoms, 128 k-points) on 32 vCPUs (AMD EPYC), summing to 34 min.", "The learned potential PET-OMat, finite-difference Hessian to precondition DFT's relaxation, 7 runs: from 8 s (8 atoms) to 12 s (16 atoms) on 4 vCPUs, summing to 69 s.", "VASP, optB86b-vdW relaxation, 3 runs (8 atoms, spin-polarised): from 2.0 min (4×4×4 k-mesh, 4 steps) to 13 min (196 k-points, 10 steps) on 16 vCPUs (AMD EPYC), summing to 24 min.", "VASP, optB86b-vdW relaxation, 4 runs (spin-polarised): from 7.0 min (16 atoms, 96 k-points, 3 steps) to 25 min (32 atoms, 50 k-points, 4 steps) on 32 vCPUs, summing to 62 min.", "VASP, optB86b-vdW single point with band energies (8 atoms, 8×8×8 k-mesh, bands at 114 k-points, spin-polarised): 3.4 min on 16 vCPUs (AMD EPYC).", "Together these used 61 vCPU-hours."]}}